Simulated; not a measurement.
{"formula": "C10H10CuN6O6", "space_group": "P-1", "property": "electronic permittivity and Born charges", "method": {"name": "HSE06 perturbation theory, with the ions held, on the structure from r²SCAN+rVV10, in its magnetic order", "program": "dft", "known_error": "In our tests of HSE06 on 15 magnetic insulators, beside four in which it gave no value or didn't finish, the electronic permittivity was typically 6% from the measured one, and no crystal's mean error was much over 10%, except in two compounds of Eu, whose values were 20 and 51% too high, but no tested crystal was molecular or hydrogen-bonded or was made of layers or chains."}, "notes": ["The indices and the reflectance, at normal incidence, hold well below the gap and above the vibrations, and the polarisability is by Clausius and Mossotti's relation. A single permittivity is a mean over directions, and the single index and the reflectance follow from the mean electronic permittivity. The principal indices are listed lowest first, and the birefringence is their spread.", "Tensors have x along a and y in the plane of a and b, and a Born tensor is that of the atom at its site's listed position, with a row for each direction of the field. An element's sites are numbered in the structure's order.", "The structure's stability wasn't tested in HSE06.", "The remaining notes are on the crystal's structure and ground state.", "Without a U, the gap in r²SCAN+rVV10 of a compound with moments on an open d shell can be several times too narrow.", "r²SCAN+rVV10 can choose the wrong magnetic order, or give one to a crystal that really has none."], "caution": "The crystal's structure or ground state is in some doubt; see the notes after the results.", "structure": {"cell": {"a": 5.801, "b": 7.088, "c": 9.143, "alpha": 82.81, "beta": 82.81, "gamma": 68.45}, "sites": [["Cu", "1a", 0, 0, 0], ["C", "2i", 0.0056, 0.4301, 0.5678], ["C", "2i", 0.1259, 0.3032, 0.8078], ["C", "2i", 0.1132, 0.824, 0.3067], ["C", "2i", 0.1365, 0.4336, 0.6839], ["C", "2i", 0.2413, 0.9715, 0.304], ["O", "2i", 0.1574, 0.7496, 0.8936], ["O", "2i", 0.4584, 0.8267, 0.9566], ["O", "2i", 0.4597, 0.4386, 0.1657], ["N", "2i", -0.0038, 0.8256, 0.1873], ["N", "2i", 0.1169, 0.6982, 0.4273], ["N", "2i", 0.3942, 0.7094, 0.8944], ["H", "2i", 0.1039, 0.1215, 0.3256], ["H", "2i", 0.2171, 0.2998, 0.9053], ["H", "2i", 0.2391, 0.5341, 0.6796], ["H", "2i", 0.3396, 0.9876, 0.1963], ["H", "2i", 0.37, 0.9222, 0.3901]], "relaxed_in": "r²SCAN+rVV10", "starting_structure": "a measured one from the Crystallography Open Database"}, "values": {"electronic_permittivity": 2.69, "refractive_index": 1.64, "principal_refractive_indices": [1.515, 1.644, 1.756], "birefringence": 0.24, "reflectance_below_the_gap": 0.059, "electronic_polarisability_Å3_per_formula_unit": 29.8, "electronic_permittivity_tensor": [[2.52, 0.22, 0.04], [0.22, 2.67, -0.27], [0.04, -0.27, 2.88]], "born_charges_e": [{"site": "Cu", "mean": 1.93, "tensor": [[1.19, -0.57, -0.44], [-0.39, 2.2, -0.44], [-0.38, -0.33, 2.4]]}, {"site": "C1", "mean": 0.67, "tensor": [[0.52, 0.29, 0.05], [0.14, 0.48, -0.34], [0.31, -0.26, 0.99]]}, {"site": "C2", "mean": 0.51, "tensor": [[0.3, 0.03, 0.21], [0.35, 0.49, -0.14], [-0.5, -0.65, 0.73]]}, {"site": "C3", "mean": 0.72, "tensor": [[0.88, 0.66, -0.1], [0.5, 0.85, -0.14], [0.13, -0.02, 0.43]]}, {"site": "C4", "mean": -0.52, "tensor": [[-0.17, 0.07, -0.28], [0.01, -0.24, 0.33], [-0.17, 0.51, -1.17]]}, {"site": "C5", "mean": -0.2, "tensor": [[-0.18, -0.29, 0.1], [-0.11, -0.37, 0.01], [0.01, 0.01, -0.07]]}, {"site": "O1", "mean": -1.11, "tensor": [[-1.72, 0.37, -0.03], [0.6, -1.01, -0.21], [0.13, -0.3, -0.61]]}, {"site": "O2", "mean": -1.09, "tensor": [[-1.29, -0.36, -0.3], [-0.27, -1.15, -0.31], [-0.33, -0.42, -0.83]]}, {"site": "O3", "mean": -1.0, "tensor": [[-0.8, 0.33, 0.08], [0.51, -1.53, -0.64], [0.22, -0.71, -0.67]]}, {"site": "N1", "mean": -0.72, "tensor": [[-0.65, -0.22, -0.15], [-0.46, -0.71, 0.16], [0.34, 0.54, -0.8]]}, {"site": "N2", "mean": -0.85, "tensor": [[-0.78, -0.59, 0.33], [-0.3, -0.93, 0.47], [-0.1, 0.22, -0.85]]}, {"site": "N3", "mean": 1.99, "tensor": [[2.69, -0.08, 0.3], [-0.69, 2.36, 1.0], [-0.01, 1.22, 0.93]]}, {"site": "H1", "mean": 0.09, "tensor": [[-0.02, 0.03, 0.03], [-0.03, 0.07, 0], [0.01, -0.01, 0.21]]}, {"site": "H2", "mean": 0.2, "tensor": [[0.28, -0.02, 0.09], [0, 0.15, -0.04], [0.11, 0, 0.19]]}, {"site": "H3", "mean": 0.2, "tensor": [[0.2, -0.01, 0.06], [0.01, 0.17, 0.07], [0.09, 0.03, 0.24]]}, {"site": "H4", "mean": 0.13, "tensor": [[0.14, 0.03, -0.03], [-0.02, 0.16, -0.07], [0.01, -0.06, 0.09]]}, {"site": "H5", "mean": 0.03, "tensor": [[0.01, 0.03, -0.13], [-0.05, 0.1, 0.06], [-0.06, 0.07, -0.01]]}]}, "ground_state": {"method": "r²SCAN+rVV10", "program": "dft", "energy_above_hull_meV_per_atom": 442, "magnetic_order": "ferromagnetic", "kind_of_order_is_decided_in_this_method": false}, "notes_on_the_results": {"notes": ["The remaining notes are on the crystal's structure and ground state.", "Its volume ends 11% smaller than in the measured structure from which it began. The calculation leaves out thermal and zero-point expansion.", "The magnetic order is undecided, since the lowest states are too close to rank with confidence."]}, "run_times": {"this_property": ["HSE06 single point (33 atoms, 12 k-points, spin-polarised): 49 s on 16 vCPUs (Intel Xeon).", "HSE06 DFPT permittivity and Born charges with their ground state (33 atoms, 12 k-points, further k-points of its own for the field's response, spin-polarised): 6.8 min on 32 vCPUs (Intel Xeon).", "Together these used 3.8 vCPU-hours."]}}